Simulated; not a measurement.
{"material": "amorphous Hf₀.₈Mg₀.₂O₁.₈ on Si", "family": "amorphous insulators on silicon, germanium and other cubic channels", "design": {"channel": "Si", "host": "Hf", "guest": "Mg", "share": 0.2, "nitrogen": 0}, "what": "one periodic stack of amorphous Hf₀.₈Mg₀.₂O₁.₈ and Si(001), with two interfaces", "formula": "Hf32Mg8O88Si88", "method": "A stack is periodic, with two abrupt interfaces on Si(001), and has no native oxide, interlayer, hydrogen or fixed charge. The insulator has just enough extra anions to take the electrons of the faces' cut bonds. The insulator was melted and quenched between the faces by the learned potential PET-MAD, with every mass set to 25 u, under restraints that keep the channel whole, its back bonds free of anions, the anions apart and the film unpolarised. Then r²SCAN relaxed it for up to about eight steps at one k-point, with the channel's inner planes held, and lined up the two sides by the potentials at their atoms. The insulator's edges are medians over 6 cells of the glass alone, which PET-MAD quenched and r²SCAN relaxed. They are from PBE0 with 1/ε∞ of exact exchange, in one snapshot of PET-MAD's zero-point and 300 K vibrations. The channel's edges are HSE06's at r²SCAN's lattice, with the valence edge raised as spin–orbit coupling raises r²SCAN's. The code is our DFT code, but for the channel's lattice and spin–orbit shift and the glass's ε∞, which are VASP's.", "check_against_measurements": {"summary": "This method failed its check, against internal photoemission from one group on 12 channels and photoemission from seven groups on silicon. Between channels, a change in the insulator's conduction edge over the channel's valence edge was 0.68 eV off (root mean square), where 0.5 was allowed and predicting no change gives 0.70. A change of insulator was 0.69 eV off for electrons, against 0.64, and 0.87 for holes, against 0.92. Without silica, both were about twice as far off as predicting no change. Against internal photoemission, the conduction edges of insulators other than silica lay 0.5 eV too low on silicon, on average, and 0.5 eV too high on germanium. Barriers for holes were 0.7 eV too high on average, and Al₂O₃'s and HfO₂'s on silicon 0.9 to 2.3 eV too high. Nine of the alloy channels weren't compared, SiGe among them. The channel's gap, which the barrier for electrons subtracts, is unchecked, as are the density, the permittivity and the bonds.", "properties": {}}, "caveats": ["The potential feels no long-range field, and it sets where the ions near the interface end up, and so the interface's dipole. Melting eight pairs again in r²SCAN moved their mean barriers by up to 0.7 eV, and the standard errors leave that out.", "A stack has a gap if r²SCAN gives it over 0.3 eV at its one k-point. The others are averaged in, and the mean is unsound if they are the majority.", "By our own rule, a cell is partly crystallised if its cations' strongest Bragg peak is over half a perfect crystal's. Glassy ones have 0.15 to 0.4 of it, and some lie between.", "The hybrid's gaps of these glasses can miss those of real films by about 2 eV either way. Silica's is 9.9 eV against a measured 8.9 (Afanas'ev and Stesmans, 2000)."], "against_photoemission": "This very pair wasn't compared. In the check's HfO₂ on Si, the insulator's conduction edge over the channel's valence edge is 0.65 eV below the median of 3 series of measurements (whose values span 0.1 eV), and the barrier for holes is 1.12 eV above the median of 6 series of measurements (whose values span 0.6 eV). In the check's Hf₀.₉Si₀.₁O₂ on Si, the insulator's conduction edge over the channel's valence edge is 0.25 eV below one group's measured value, and the barrier for holes is 0.63 eV above one group's measured value. This design may miss by another amount.", "this_stack": {"electron_barrier_ev": 1.7, "hole_barrier_ev": 3.371, "r2scan_gap_at_one_k_point_ev": 0.102}, "mean_of_all_stacks": {"electron_barrier_ev": 1.671, "hole_barrier_ev": 3.401, "percent_with_a_gap": 90.0}, "partly_crystallised": false, "strongest_bragg_peak_of_the_cations": 0.184, "mean_atom_of_the_channel_faces": {"bonds_to_insulator_anions": 2.0, "bonds_to_insulator_cations": 0.062, "bonds_along_the_face": 0.0, "share_with_under_four_bonds": 0.0}, "largest_force_left_ev_angstrom": 0.094, "quench_ps": 13.8, "structure_from_learned_potential": {"lattice_angstrom": [[10.88, 0.0, 0.0], [0.0, 10.88, 0.0], [0.0, 0.0, 29.925]], "sites_fractional": [["Si", 0.0188, 0.0034, 0.4509], ["Si", 0.2082, 0.2255, 0.4531], ["Si", 0.9632, 0.4775, 0.4577], ["Si", 0.2521, 0.7743, 0.4573], ["Si", 0.4707, 0.9699, 0.4566], ["Si", 0.7805, 0.2495, 0.4578], ["Si", 0.5154, 0.5237, 0.4603], ["Si", 0.7379, 0.7152, 0.4575], ["Si", 0.1121, 0.377, 0.4108], ["Si", 0.3677, 0.121, 0.4109], ["Si", 0.125, 0.8696, 0.4046], ["Si", 0.3684, 0.6251, 0.4143], ["Si", 0.6223, 0.3668, 0.4165], ["Si", 0.8791, 0.119, 0.4074], ["Si", 0.6262, 0.8681, 0.4145], ["Si", 0.8656, 0.6122, 0.4069], ["Si", 0.9985, 0.2491, 0.3627], ["Si", 0.2492, 0.9991, 0.3622], ["Si", 0.9941, 0.7427, 0.3635], ["Si", 0.2477, 0.499, 0.3664], ["Si", 0.4982, 0.248, 0.3668], ["Si", 0.7454, 0.9955, 0.3655], ["Si", 0.4974, 0.7478, 0.3663], ["Si", 0.7396, 0.4889, 0.3639], ["Si", 0.125, 0.125, 0.3181], ["Si", 0.375, 0.375, 0.3181], ["Si", 0.125, 0.625, 0.3181], ["Si", 0.375, 0.875, 0.3181], ["Si", 0.625, 0.125, 0.3181], ["Si", 0.875, 0.375, 0.3181], ["Si", 0.625, 0.625, 0.3181], ["Si", 0.875, 0.875, 0.3181], ["Si", 0.0, 0.0, 0.2727], ["Si", 0.25, 0.25, 0.2727], ["Si", 0.0, 0.5, 0.2727], ["Si", 0.25, 0.75, 0.2727], ["Si", 0.5, 0.0, 0.2727], ["Si", 0.75, 0.25, 0.2727], ["Si", 0.5, 0.5, 0.2727], ["Si", 0.75, 0.75, 0.2727], ["Si", 0.125, 0.375, 0.2272], ["Si", 0.375, 0.125, 0.2272], ["Si", 0.125, 0.875, 0.2272], ["Si", 0.375, 0.625, 0.2272], ["Si", 0.625, 0.375, 0.2272], ["Si", 0.875, 0.125, 0.2272], ["Si", 0.625, 0.875, 0.2272], ["Si", 0.875, 0.625, 0.2272], ["Si", 0.0, 0.25, 0.1818], ["Si", 0.25, 0.0, 0.1818], ["Si", 0.0, 0.75, 0.1818], ["Si", 0.25, 0.5, 0.1818], ["Si", 0.5, 0.25, 0.1818], ["Si", 0.75, 0.0, 0.1818], ["Si", 0.5, 0.75, 0.1818], ["Si", 0.75, 0.5, 0.1818], ["Si", 0.125, 0.125, 0.1363], ["Si", 0.375, 0.375, 0.1363], ["Si", 0.125, 0.625, 0.1363], ["Si", 0.375, 0.875, 0.1363], ["Si", 0.625, 0.125, 0.1363], ["Si", 0.875, 0.375, 0.1363], ["Si", 0.625, 0.625, 0.1363], ["Si", 0.875, 0.875, 0.1363], ["Si", 0.9958, 0.0006, 0.0893], ["Si", 0.2497, 0.2526, 0.0921], ["Si", 0.9934, 0.5103, 0.0883], ["Si", 0.2425, 0.7563, 0.0897], ["Si", 0.4958, 0.0017, 0.0927], ["Si", 0.7494, 0.2579, 0.0913], ["Si", 0.4946, 0.5035, 0.0908], ["Si", 0.7492, 0.7541, 0.0916], ["Si", 0.1252, 0.3798, 0.0479], ["Si", 0.3787, 0.13, 0.0474], ["Si", 0.1191, 0.88, 0.0415], ["Si", 0.3646, 0.6283, 0.0459], ["Si", 0.6279, 0.3872, 0.0459], ["Si", 0.8836, 0.1433, 0.0475], ["Si", 0.6171, 0.8739, 0.0491], ["Si", 0.8722, 0.6489, 0.0408], ["Si", 0.0213, 0.2453, 0.0004], ["Si", 0.2269, 0.035, 0.0037], ["Si", 0.0063, 0.7588, 0.9874], ["Si", 0.2742, 0.4738, 0.0015], ["Si", 0.5362, 0.2279, 0.0065], ["Si", 0.6871, 0.9927, 0.9899], ["Si", 0.5009, 0.7438, 0.0042], ["Si", 0.7189, 0.5437, 0.0011], ["O", 0.9585, 0.6345, 0.6756], ["O", 0.5788, 0.328, 0.8865], ["O", 0.4419, 0.871, 0.8146], ["Mg", 0.8935, 0.5553, 0.837], ["O", 0.5172, 0.2855, 0.6809], ["O", 0.4148, 0.4288, 0.5963], ["O", 0.4258, 0.825, 0.6258], ["O", 0.119, 0.1088, 0.4667], ["O", 0.66, 0.9229, 0.6805], ["O", 0.0228, 0.6114, 0.8793], ["O", 0.3588, 0.2304, 0.795], ["O", 0.9376, 0.8734, 0.6798], ["Hf", 0.734, 0.0971, 0.7872], ["O", 0.3623, 0.8713, 0.4711], ["O", 0.4307, 0.0327, 0.8896], ["O", 0.8193, 0.7416, 0.5016], ["O", 0.7401, 0.0714, 0.594], ["O", 0.6096, 0.6414, 0.9908], ["Hf", 0.8932, 0.7555, 0.6258], ["O", 0.4498, 0.7601, 0.7259], ["O", 0.0498, 0.2262, 0.8212], ["Hf", 0.8428, 0.567, 0.726], ["O", 0.5131, 0.5764, 0.67], ["O", 0.6898, 0.9034, 0.7841], ["O", 0.973, 0.3242, 0.9569], ["O", 0.0041, 0.637, 0.5888], ["O", 0.3901, 0.4846, 0.7386], ["Hf", 0.6117, 0.0894, 0.6563], ["Hf", 0.3124, 0.8276, 0.7646], ["Hf", 0.5345, 0.5917, 0.7428], ["O", 0.5065, 0.0728, 0.5998], ["O", 0.5135, 0.6376, 0.8093], ["O", 0.3946, 0.3898, 0.9897], ["O", 0.5938, 0.144, 0.743], ["Hf", 0.3997, 0.1859, 0.7267], ["Hf", 0.1186, 0.7657, 0.8768], ["O", 0.0596, 0.6231, 0.9747], ["Hf", 0.1168, 0.1728, 0.6028], ["O", 0.4756, 0.2574, 0.537], ["O", 0.988, 0.1647, 0.6538], ["Hf", 0.0489, 0.4832, 0.9299], ["O", 0.885, 0.0094, 0.7503], ["O", 0.2291, 0.4755, 0.9474], ["Mg", 0.2119, 0.0946, 0.9054], ["O", 0.4301, 0.0561, 0.6783], ["Hf", 0.8862, 0.9698, 0.9048], ["O", 0.6262, 0.6221, 0.4722], ["O", 0.0106, 0.892, 0.8505], ["Hf", 0.9356, 0.2407, 0.8784], ["O", 0.731, 0.6305, 0.8526], ["Hf", 0.9941, 0.7365, 0.5247], ["O", 0.8766, 0.0884, 0.8358], ["O", 0.4612, 0.4869, 0.5087], ["Mg", 0.0475, 0.76, 0.7234], ["Hf", 0.5636, 0.7534, 0.6598], ["O", 0.0034, 0.5599, 0.4997], ["Hf", 0.2277, 0.3239, 0.8345], ["O", 0.2153, 0.0394, 0.839], ["Hf", 0.6362, 0.7929, 0.8377], ["O", 0.7499, 0.1555, 0.4997], ["O", 0.0871, 0.3653, 0.8813], ["Hf", 0.4015, 0.0542, 0.8215], ["O", 0.5929, 0.1088, 0.8338], ["O", 0.8227, 0.9661, 0.9705], ["O", 0.1672, 0.7522, 0.5012], ["Hf", 0.7849, 0.8613, 0.7288], ["O", 0.8908, 0.4103, 0.6278], ["O", 0.9668, 0.1634, 0.5675], ["Hf", 0.4073, 0.3773, 0.9203], ["Hf", 0.3511, 0.9886, 0.624], ["O", 0.3448, 0.0141, 0.757], ["Hf", 0.6776, 0.4872, 0.893], ["O", 0.2588, 0.0795, 0.5738], ["O", 0.0785, 0.1535, 0.7447], ["O", 0.8172, 0.2521, 0.7636], ["O", 0.5031, 0.2254, 0.9526], ["O", 0.7168, 0.7263, 0.6239], ["Hf", 0.4014, 0.426, 0.6599], ["O", 0.8941, 0.7255, 0.7566], ["O", 0.3192, 0.4718, 0.8588], ["Mg", 0.3534, 0.1313, 0.5226], ["O", 0.2856, 0.7582, 0.9093], ["Hf", 0.9918, 0.3186, 0.7598], ["O", 0.1192, 0.9121, 0.7522], ["O", 0.5035, 0.0317, 0.5051], ["O", 0.586, 0.9829, 0.9487], ["O", 0.9693, 0.9338, 0.4951], ["O", 0.4973, 0.5409, 0.9074], ["Mg", 0.5595, 0.4137, 0.5585], ["Hf", 0.0508, 0.4903, 0.632], ["Mg", 0.6765, 0.2992, 0.7192], ["O", 0.6906, 0.3049, 0.5754], ["O", 0.9402, 0.8621, 0.5758], ["O", 0.7816, 0.1456, 0.9091], ["O", 0.6631, 0.1354, 0.007], ["Hf", 0.3885, 0.6456, 0.8599], ["O", 0.8388, 0.4048, 0.8721], ["Hf", 0.0393, 0.0349, 0.6967], ["O", 0.1494, 0.4152, 0.7831], ["Mg", 0.3334, 0.3863, 0.54], ["O", 0.6808, 0.4726, 0.7353], ["O", 0.239, 0.7303, 0.8253], ["Mg", 0.8826, 0.0148, 0.5459], ["Hf", 0.2085, 0.5, 0.7269], ["O", 0.1328, 0.1474, 0.9877], ["O", 0.2001, 0.6798, 0.7375], ["O", 0.5175, 0.7705, 0.8887], ["Hf", 0.8357, 0.2438, 0.6119], ["O", 0.002, 0.8282, 0.9371], ["O", 0.2505, 0.2712, 0.5022], ["Hf", 0.0501, 0.0347, 0.804], ["O", 0.1814, 0.0227, 0.6537], ["O", 0.1426, 0.3502, 0.6001], ["Hf", 0.423, 0.8819, 0.9294], ["O", 0.2747, 0.9842, 0.9551], ["O", 0.2275, 0.5214, 0.6601], ["Hf", 0.6144, 0.1455, 0.5471], ["O", 0.747, 0.2067, 0.6692], ["O", 0.0282, 0.0995, 0.9066], ["O", 0.0289, 0.4265, 0.7053], ["O", 0.6903, 0.6976, 0.7169], ["O", 0.7628, 0.4999, 0.9513], ["O", 0.8729, 0.3626, 0.474], ["O", 0.9087, 0.4849, 0.7794], ["Hf", 0.6, 0.139, 0.9007], ["O", 0.284, 0.3048, 0.6984], ["O", 0.3031, 0.2465, 0.8919], ["O", 0.7422, 0.89, 0.8766]]}, "structure_after_r2scan": {"lattice_angstrom": [[10.88, 0.0, 0.0], [0.0, 10.88, 0.0], [0.0, 0.0, 29.925]], "sites_fractional": [["Si", 0.0221, 0.0048, 0.4493], ["Si", 0.2137, 0.2249, 0.4516], ["Si", 0.9668, 0.4764, 0.4541], ["Si", 0.2564, 0.7737, 0.4543], ["Si", 0.4742, 0.9698, 0.4553], ["Si", 0.775, 0.2592, 0.4519], ["Si", 0.5199, 0.522, 0.4587], ["Si", 0.7413, 0.7146, 0.456], ["Si", 0.1168, 0.3757, 0.4096], ["Si", 0.372, 0.1214, 0.4101], ["Si", 0.1267, 0.8704, 0.4033], ["Si", 0.3719, 0.6239, 0.4136], ["Si", 0.6224, 0.3723, 0.4124], ["Si", 0.8793, 0.1202, 0.4069], ["Si", 0.6297, 0.8689, 0.4143], ["Si", 0.8688, 0.6142, 0.4053], ["Si", 0.9997, 0.2492, 0.3623], ["Si", 0.2513, 0.0006, 0.3617], ["Si", 0.9956, 0.7443, 0.3625], ["Si", 0.2496, 0.4997, 0.3656], ["Si", 0.4987, 0.2488, 0.3652], ["Si", 0.7467, 0.9963, 0.3648], ["Si", 0.4993, 0.7486, 0.366], ["Si", 0.742, 0.4922, 0.3622], ["Si", 0.125, 0.125, 0.3181], ["Si", 0.375, 0.375, 0.3181], ["Si", 0.125, 0.625, 0.3181], ["Si", 0.375, 0.875, 0.3181], ["Si", 0.625, 0.125, 0.3181], ["Si", 0.875, 0.375, 0.3181], ["Si", 0.625, 0.625, 0.3181], ["Si", 0.875, 0.875, 0.3181], ["Si", 0.0, 0.0, 0.2727], ["Si", 0.25, 0.25, 0.2727], ["Si", 0.0, 0.5, 0.2727], ["Si", 0.25, 0.75, 0.2727], ["Si", 0.5, 0.0, 0.2727], ["Si", 0.75, 0.25, 0.2727], ["Si", 0.5, 0.5, 0.2727], ["Si", 0.75, 0.75, 0.2727], ["Si", 0.125, 0.375, 0.2272], ["Si", 0.375, 0.125, 0.2272], ["Si", 0.125, 0.875, 0.2272], ["Si", 0.375, 0.625, 0.2272], ["Si", 0.625, 0.375, 0.2272], ["Si", 0.875, 0.125, 0.2272], ["Si", 0.625, 0.875, 0.2272], ["Si", 0.875, 0.625, 0.2272], ["Si", 0.0, 0.25, 0.1818], ["Si", 0.25, 0.0, 0.1818], ["Si", 0.0, 0.75, 0.1818], ["Si", 0.25, 0.5, 0.1818], ["Si", 0.5, 0.25, 0.1818], ["Si", 0.75, 0.0, 0.1818], ["Si", 0.5, 0.75, 0.1818], ["Si", 0.75, 0.5, 0.1818], ["Si", 0.125, 0.125, 0.1363], ["Si", 0.375, 0.375, 0.1363], ["Si", 0.125, 0.625, 0.1363], ["Si", 0.375, 0.875, 0.1363], ["Si", 0.625, 0.125, 0.1363], ["Si", 0.875, 0.375, 0.1363], ["Si", 0.625, 0.625, 0.1363], ["Si", 0.875, 0.875, 0.1363], ["Si", 0.9977, 0.9962, 0.0888], ["Si", 0.2532, 0.2498, 0.0913], ["Si", 0.997, 0.508, 0.0879], ["Si", 0.246, 0.7528, 0.0898], ["Si", 0.4996, 0.9983, 0.0923], ["Si", 0.749, 0.258, 0.0913], ["Si", 0.4963, 0.501, 0.0905], ["Si", 0.7527, 0.7506, 0.0914], ["Si", 0.1297, 0.3781, 0.0465], ["Si", 0.3847, 0.1271, 0.0465], ["Si", 0.1241, 0.8761, 0.0411], ["Si", 0.3694, 0.6267, 0.0451], ["Si", 0.6302, 0.3855, 0.0448], ["Si", 0.8883, 0.1462, 0.0489], ["Si", 0.6211, 0.8695, 0.049], ["Si", 0.8767, 0.6442, 0.0402], ["Si", 0.0291, 0.2383, 0.9994], ["Si", 0.2345, 0.0286, 0.0034], ["Si", 0.0145, 0.7523, 0.9878], ["Si", 0.2817, 0.472, 0.0005], ["Si", 0.5475, 0.2198, 0.0062], ["Si", 0.6959, 0.9832, 0.9893], ["Si", 0.508, 0.7394, 0.0029], ["Si", 0.7246, 0.54, 0.0], ["O", 0.9684, 0.624, 0.6731], ["O", 0.5878, 0.3191, 0.8853], ["O", 0.4539, 0.8637, 0.8136], ["Mg", 0.9044, 0.5447, 0.8377], ["O", 0.5187, 0.2834, 0.6839], ["O", 0.4276, 0.4325, 0.596], ["O", 0.4325, 0.8173, 0.6263], ["O", 0.1223, 0.11, 0.4649], ["O", 0.6647, 0.9134, 0.6812], ["O", 0.0335, 0.6021, 0.8797], ["O", 0.3674, 0.224, 0.7956], ["O", 0.9468, 0.862, 0.6782], ["Hf", 0.7474, 0.0872, 0.786], ["O", 0.3639, 0.8727, 0.4684], ["O", 0.4424, 0.0276, 0.8886], ["O", 0.8264, 0.7389, 0.4996], ["O", 0.7654, 0.0623, 0.5827], ["O", 0.6177, 0.6394, 0.9879], ["Hf", 0.9039, 0.7449, 0.624], ["O", 0.4609, 0.7526, 0.7256], ["O", 0.0622, 0.219, 0.8212], ["Hf", 0.8579, 0.554, 0.7254], ["O", 0.5239, 0.5698, 0.6693], ["O", 0.7039, 0.8921, 0.784], ["O", 0.9804, 0.31, 0.9541], ["O", 0.0118, 0.624, 0.5863], ["O", 0.3978, 0.4811, 0.7366], ["Hf", 0.6074, 0.0838, 0.6649], ["Hf", 0.3241, 0.8198, 0.7644], ["Hf", 0.546, 0.5841, 0.7418], ["O", 0.5249, 0.0605, 0.6045], ["O", 0.5234, 0.6304, 0.8083], ["O", 0.4028, 0.3884, 0.9887], ["O", 0.6039, 0.1299, 0.7393], ["Hf", 0.397, 0.1865, 0.7276], ["Hf", 0.1288, 0.7563, 0.8769], ["O", 0.0685, 0.617, 0.9744], ["Hf", 0.1293, 0.1669, 0.6047], ["O", 0.4782, 0.2484, 0.5417], ["O", 0.9934, 0.1552, 0.6536], ["Hf", 0.0568, 0.4753, 0.931], ["O", 0.8855, 0.0059, 0.7446], ["O", 0.2372, 0.4705, 0.946], ["Mg", 0.2237, 0.0873, 0.9055], ["O", 0.4226, 0.0566, 0.6794], ["Hf", 0.8978, 0.96, 0.905], ["O", 0.6296, 0.6215, 0.4707], ["O", 0.0232, 0.8813, 0.8495], ["Hf", 0.9465, 0.232, 0.8785], ["O", 0.741, 0.6204, 0.8515], ["Hf", 0.0025, 0.7284, 0.5221], ["O", 0.8892, 0.0791, 0.833], ["O", 0.4697, 0.4759, 0.5066], ["Mg", 0.0572, 0.7538, 0.7226], ["Hf", 0.5738, 0.7464, 0.6585], ["O", 0.0109, 0.5552, 0.4965], ["Hf", 0.2364, 0.3209, 0.8355], ["O", 0.2287, 0.0302, 0.8395], ["Hf", 0.6492, 0.7829, 0.8377], ["O", 0.7255, 0.174, 0.4924], ["O", 0.0948, 0.3619, 0.8806], ["Hf", 0.4153, 0.0466, 0.821], ["O", 0.6052, 0.1018, 0.8322], ["O", 0.8325, 0.958, 0.9702], ["O", 0.1743, 0.7469, 0.4986], ["Hf", 0.7932, 0.8494, 0.7278], ["O", 0.9076, 0.394, 0.6233], ["O", 0.9875, 0.1568, 0.5664], ["Hf", 0.4169, 0.3715, 0.9202], ["Hf", 0.3605, 0.9816, 0.6235], ["O", 0.3511, 0.0069, 0.7575], ["Hf", 0.6876, 0.4776, 0.8922], ["O", 0.2705, 0.0747, 0.5743], ["O", 0.0872, 0.1441, 0.7445], ["O", 0.8258, 0.2444, 0.7623], ["O", 0.5146, 0.2202, 0.9524], ["O", 0.7264, 0.7226, 0.6218], ["Hf", 0.4082, 0.4249, 0.659], ["O", 0.9049, 0.7147, 0.7547], ["O", 0.3297, 0.4667, 0.8581], ["Mg", 0.3584, 0.1287, 0.5216], ["O", 0.297, 0.7517, 0.9082], ["Hf", 0.0021, 0.3088, 0.7601], ["O", 0.1256, 0.905, 0.7522], ["O", 0.5064, 0.0259, 0.5048], ["O", 0.5969, 0.9764, 0.9474], ["O", 0.9769, 0.9301, 0.4931], ["O", 0.5087, 0.5333, 0.906], ["Mg", 0.5683, 0.4039, 0.557], ["Hf", 0.0601, 0.4823, 0.6294], ["Mg", 0.6859, 0.2919, 0.7185], ["O", 0.6989, 0.2958, 0.5751], ["O", 0.9615, 0.8508, 0.5755], ["O", 0.7926, 0.1347, 0.907], ["O", 0.6758, 0.1289, 0.0054], ["Hf", 0.4001, 0.6406, 0.8598], ["O", 0.8455, 0.3927, 0.8707], ["Hf", 0.0442, 0.0257, 0.6962], ["O", 0.1611, 0.4052, 0.7818], ["Mg", 0.3384, 0.3813, 0.5417], ["O", 0.6928, 0.4641, 0.7344], ["O", 0.2496, 0.7221, 0.8247], ["Mg", 0.9062, 0.0028, 0.5472], ["Hf", 0.2156, 0.4944, 0.7262], ["O", 0.1383, 0.1389, 0.9863], ["O", 0.2102, 0.6745, 0.7363], ["O", 0.5284, 0.7655, 0.8879], ["Hf", 0.8428, 0.2279, 0.6091], ["O", 0.0132, 0.8201, 0.9368], ["O", 0.26, 0.2705, 0.5002], ["Hf", 0.0673, 0.0264, 0.805], ["O", 0.1874, 0.0131, 0.6531], ["O", 0.1631, 0.3439, 0.5989], ["Hf", 0.433, 0.8754, 0.9292], ["O", 0.2847, 0.9773, 0.9549], ["O", 0.2347, 0.5168, 0.6596], ["Hf", 0.6223, 0.1367, 0.5464], ["O", 0.7481, 0.1981, 0.666], ["O", 0.0405, 0.0884, 0.904], ["O", 0.0301, 0.4209, 0.7058], ["O", 0.7003, 0.687, 0.7149], ["O", 0.772, 0.4933, 0.9506], ["O", 0.8705, 0.367, 0.4699], ["O", 0.9192, 0.475, 0.7801], ["Hf", 0.61, 0.1318, 0.9], ["O", 0.2832, 0.3017, 0.6979], ["O", 0.3114, 0.2408, 0.8921], ["O", 0.7567, 0.8794, 0.8759]]}, "definitions": "The barrier for holes is the channel's valence edge less the insulator's, and that for electrons is the insulator's conduction edge less the channel's. By our own rule, the glass's valence edge passes over one filled level for every 20 anions, which in oxides usually puts it 0.2 to 0.7 eV under the highest, and with nitrogen can put it further. Its conduction edge passes over up to as many empty levels that are spread over fewer than ten atoms.", "run_times": ["r²SCAN and HSE06 on the channel's crystal in our DFT code (8 atoms): 26 s on 16 vCPUs (Intel Xeon).", "melt, quench and vibrations of the glass with PET-MAD, 6 runs (98 atoms): 1,162 to 2,651 s each on 4 vCPUs (AMD EPYC, Intel Xeon).", "r²SCAN relaxation of the glass in our DFT code, 6 runs (98 atoms): 187 to 298 s each on 16 vCPUs (AMD EPYC).", "levels of the glass in our DFT code, once with HSE06 and twice with dielectric-dependent PBE0, 6 runs (98 atoms): 358 to 426 s each on 16 vCPUs (AMD EPYC).", "melt and quench of the insulator on the channel with PET-MAD, 10 runs (216 atoms): 717 to 1,215 s each on 16 vCPUs (AMD EPYC, Intel Xeon).", "r²SCAN relaxation of the stack in our DFT code, 10 runs (216 atoms): 126 to 201 s each on 16 vCPUs (AMD EPYC, Intel Xeon)."]}